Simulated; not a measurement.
{"formula": "C11H9Cl2N3O", "space_group": "P-1", "property": "band gap", "method": {"name": "HSE06, without phonons or spin–orbit coupling, but for the values that name the coupling", "program": "dft", "known_error": ""}, "notes": ["Coordinates of k are in the reciprocal axes of the conventional cell."], "structure": {"cell": {"a": 6.66, "b": 6.9, "c": 12.22, "alpha": 80.84, "beta": 78.62, "gamma": 74.15}, "sites": [["C", "2i", -0.0032, 0.3738, 0.1207], ["C", "2i", 0.1878, 0.1355, 0.0317], ["C", "2i", 0.2333, 0.798, 0.5092], ["C", "2i", 0.2774, 0.5505, 0.1268], ["C", "2i", 0.3081, 0.4158, 0.3294], ["C", "2i", 0.3284, 0.2712, 0.5271], ["C", "2i", 0.3397, 0.8518, 0.4039], ["C", "2i", 0.3448, 0.7139, 0.5968], ["C", "2i", 0.424, 0.4657, 0.213], ["C", "2i", 0.4353, 0.3216, 0.4203], ["C", "2i", 0.4396, 0.1833, 0.6142], ["H", "2i", 0.1303, 0.5176, 0.8357], ["H", "2i", 0.0637, 0.82, 0.5225], ["H", "2i", 0.1413, 0.6668, 0.1595], ["H", "2i", 0.1573, 0.3062, 0.5423], ["H", "2i", 0.2385, -0.0008, 0.9901], ["H", "2i", 0.2567, 0.676, 0.6781], ["H", "2i", 0.3609, 0.6179, 0.0508], ["H", "2i", 0.4553, 0.6687, 0.814], ["H", "2i", 0.509, 0.5791, 0.2173], ["O", "2i", 0.1152, 0.4537, 0.3487], ["N", "2i", 0.0152, 0.7895, 0.9194], ["N", "2i", 0.1949, 0.395, 0.0973], ["N", "2i", 0.3211, 0.2427, 0.0395], ["Cl", "2i", 0.1977, 0.9589, 0.2966], ["Cl", "2i", 0.3054, 0.1192, 0.7451]], "relaxed_in": "r²SCAN+rVV10", "starting_structure": "a measured one from the Crystallography Open Database"}, "values": {"band_gap_eV": 3.81, "gap_type": "direct", "valence_top_at": "zone-boundary point k = (0, 0, 0.5)", "conduction_bottom_at": "zone-boundary point k = (0, 0, 0.5)", "least_direct_gap_eV": 3.81, "band_gap_with_spin_orbit_eV": 3.81}, "ground_state": {"method": "r²SCAN+rVV10", "program": "dft", "energy_above_hull_meV_per_atom": 337, "band_gap_eV": 3.01, "magnetic_order": "none"}, "notes_on_the_results": {"notes": ["The conduction bands are as low at Γ, to within 0.01 eV.", "Spin–orbit coupling doesn't change the gap in r²SCAN on this structure, and so is taken not to change HSE06's.", "The remaining notes are on the crystal's structure and ground state.", "Its volume ends 8% smaller than in the measured structure from which it began. The calculation leaves out thermal and zero-point expansion."]}, "run_times": {"this_property": ["HSE06 single point with band energies (52 atoms, 12 k-points, bands at 7 k-points): 41 s on 16 vCPUs (Intel Xeon).", "r²SCAN single point, 2 runs (52 atoms): 14 s (24 k-points) and 15 s (90 k-points) on 16 vCPUs.", "r²SCAN single point with band energies, 2 runs (52 atoms, 24 k-points): 20 s (bands at 81 k-points) and 22 s (bands at 30 k-points) on 16 vCPUs (Intel Xeon).", "r²SCAN+SOC single point with band energies (52 atoms, 24 k-points, with a search for the band edges over many further k-points): 38 s on 16 vCPUs (AMD EPYC).", "Together these used 40 vCPU-minutes.", "Of these, the runs added for a study of the band edges with spin–orbit coupling (methods run: r²SCAN, r²SCAN+SOC) used 29 vCPU-minutes.", "A calculation may also rest on runs that weren't added for it."]}}